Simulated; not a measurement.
{"formula": "Zn", "space_group": "P6_3/mmc", "property": "the optical frequencies, with the atoms that move in each", "method": {"name": "lattice dynamics at Γ, starting from the crystal as relaxed in B3LYP", "program": "our DFT code", "run_in": "B3LYP", "as_run": ["Our DFT code calculated the vibrations at Γ from displacements in B3LYP, for the relaxed crystal. No second code here has checked a metal's vibrations in a hybrid."], "in_general": "The harmonic frequencies at the zone centre of the primitive cell are calculated in the ground state's own method and magnetic order, for a metal or an insulator. They leave out the longitudinal shift, anharmonicity and the rest of the zone, so they can't show that a crystal is stable. Against 15 or more crystals' measurements, r²SCAN's and HSE06's highest frequency was typically 2 or 3% off, more if soft. Our DFT code gives the force constants, or VASP the forces on displaced atoms, from which our own scripts take them. The scripts impose the crystal's symmetry and the acoustic sum rule, and find the modes."}, "notes": ["Our DFT code calculated the vibrations at Γ from displacements in B3LYP, for the relaxed crystal. No second code here has checked a metal's vibrations in a hybrid."], "structure": {"cell": {"a": 2.643, "c": 5.584}, "sites": [["Zn", "2c", "1/3", "2/3", 0.25]], "relaxed_in": "B3LYP", "starting_structure": "a measured one from the Crystallography Open Database"}, "values": {"lowest_optical_vibration_at_Γ_in_cm⁻¹": 48, "highest_vibration_at_Γ_without_the_longitudinal_shift_in_cm⁻¹": 88}, "notes_on_the_results": {"notes": ["Optical vibrations at Γ in cm⁻¹: 48 (×2), 88.", "The root mean square of all the frequencies at Γ, with the three acoustic ones as zero, is 45 cm⁻¹."]}, "run_times": {"this_calculation": ["Our DFT code, B3LYP finite-difference Γ-point phonons with their ground state (2 atoms, 7,500 k-points): 7.2 min on 32 vCPUs (AMD EPYC).", "Our DFT code, r²SCAN single point with band energies (2 atoms, 1,575 k-points, bands at 475 k-points): 3 s on 4 vCPUs (AMD EPYC).", "Together these used 3.9 vCPU-hours."]}}